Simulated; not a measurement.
{"formula": "Mn2SiO4", "space_group": "Pnma", "property": "relaxed structure and ground state", "method": {"name": "r²SCAN+rVV10", "program": "dft", "in_general": "The crystal is relaxed with density functional theory in a plane-wave PAW code, using r²SCAN+rVV10, with spin. That is r²SCAN, a meta-GGA functional, with the nonlocal rVV10 term for dispersion forces. DFT starts from a learned potential's guess (PET-MAD or PET-OMat) where that lies near the starting structure, and from the starting structure too where the guess goes far. A few collinear magnetic orders are tried wherever a moment survives, and the relaxation keeps the starting symmetry unless such an order lowers it. All this is at 0 K, for perfectly ordered crystals, without zero-point energy, spin–orbit coupling or a Hubbard U."}, "structure": {"cell": {"a": 10.467, "b": 6.233, "c": 4.882}, "sites": [["Mn", "4a", 0, 0, 0], ["Mn", "4c", 0.2183, 0.25, 0.4834], ["Si", "4c", 0.4028, 0.25, 0.9266], ["O", "4c", 0.0478, 0.25, 0.7114], ["O", "4c", 0.4063, 0.25, 0.2583], ["O", "8d", 0.165, 0.5402, 0.2853]], "relaxed_in": "r²SCAN+rVV10", "starting_structure": "a measured one from the Crystallography Open Database", "before_relaxation": {"space_group": "Pnma", "cell": {"a": 10.6, "b": 6.258, "c": 4.903}, "sites": [["Mn", "4a", 0, 0, 0], ["Mn", "4c", 0.2197, 0.25, 0.488], ["Si", "4c", 0.4034, 0.25, 0.9275], ["O", "4c", 0.044, 0.25, 0.711], ["O", "4c", 0.4069, 0.25, 0.2577], ["O", "8d", 0.1636, 0.5417, 0.2874]]}}, "values": {"volume_Å3_per_atom": 11.38, "density_g_per_cm3": 4.21, "formation_energy_eV_per_atom": -2.452, "cohesive_energy_eV_per_atom": 5.76, "band_gap_eV": 2.17, "least_direct_gap_eV": 2.21, "magnetic_order": "antiferromagnetic", "net_spin_moment_μB_per_formula_unit": 0.0, "largest_atomic_spin_moment_μB": 4.2}, "measured": ["Measured at an unlisted temperature: a = 10.600 Å, b = 6.258 Å and c = 4.903 Å (Yamazaki and Toraya, Journal of Applied Crystallography, 1999; COD 9015849). The relaxed volume is 2.1% smaller. In the measured cell, the relaxed fractional coordinates put every atom within 0.04 Å of its measured place."], "notes_on_the_results": {"notes": ["Relaxed Mn₂SiO₄: space group Pnma, 28 atoms in the primitive cell, 11.38 Å³ per atom, 4.21 g/cm³", "Neighbours: Mn1 has 6 O (2 at 2.16, 2 at 2.19 and 2 at 2.23 Å) [MnO₆ octahedron, angles 72 to 108°]. Mn2 has 6 O at 2.10 to 2.32 Å [MnO₆ octahedron, uneven bonds, angles 69 to 117°]. Si has 4 O (1 at 1.62, 2 at 1.64 and 1 at 1.66 Å) [SiO₄ tetrahedron, angles 103 to 115°]. O1 has 1 Si at 1.66 Å and 3 Mn (1 at 2.10 and 2 at 2.16 Å). O2 has 1 Si at 1.62 Å and 3 Mn (2 at 2.19 and 1 at 2.25 Å). O3 has 1 Si at 1.64 Å and 3 Mn (1 at 2.13, 1 at 2.23 and 1 at 2.32 Å). The shortest Mn–Si distance is 2.79 Å, Mn–Mn 3.12 Å and Si–Si 3.79 Å.", "Formation energy: −2.452 eV per atom, from antiferromagnetic δ-Mn (space group Im-3m, lower in r²SCAN+rVV10 than its usual form), Si (space group Fd-3m) and O₂ molecules.", "Cohesive energy: 5.76 eV per atom, from free atoms. The elements' own are Mn 3.46, Si 4.82, O 2.85. The calculated values leave out spin–orbit coupling.", "Magnetism: antiferromagnetic, with no net moment. Spins are parallel out to 3.34 Å, and opposed in all of the Mn1–Mn2 pairs at 3.64 Å and in all at 3.74 Å. The spins form alternating (001) layers, 2.4 Å apart. The moments within atomic spheres, whose radii are about 0.4 of each atom's shortest bond and so grow with it, are Mn1 ±4.20, Mn2 ±4.15, O1 ±0.04, O2 ±0.08 μB.", "This is the lowest state found from 37 collinear starts. On the structure relaxed from parallel spins, rougher runs with fewer k-points give the states these energies in meV per Mn, by the share of pairs that are opposed: this order (none of Mn1–Mn1 at 3.12 Å and all of Mn1–Mn2 at 3.66 Å), −40; half of Mn1–Mn1 at 3.12 Å and 3/4 of Mn1–Mn2 at 3.66 Å, −37; all of Mn1–Mn1 at 3.12 Å, half of Mn1–Mn2 at 3.66 Å and all of Mn1–Mn1 at 5.80 Å, −37; parallel, 0. With each relaxed and with the full k-points, this state lies 41 meV per Mn below parallel spins. The list leaves out further states, from −36 up.", "Band gap (r²SCAN+rVV10): 2.17 eV, indirect, from a point near k = (0, 0.17, 0.49) to Γ. The least direct gap is 2.21 eV, at Γ. Here k is in the reciprocal axes of the conventional cell."]}, "run_times": {"this_calculation": ["The learned potential PET-OMat, first guess at the structure, which DFT may not use (28 atoms): 11 s on 4 vCPUs (Intel Xeon).", "r²SCAN+rVV10 single point, 20 runs (spin-polarised): from 9 s (28 atoms, 16 k-points, light settings) to 57 s (28 atoms, 120 k-points) on 16 vCPUs, summing to 6.7 min.", "r²SCAN+rVV10 single point, 21 runs (28 atoms, spin-polarised, light settings): from 19 s (16 k-points) to 70 s (24 k-points) on 4 vCPUs, summing to 12 min.", "r²SCAN+rVV10 relaxation, 3 runs (28 atoms, 36 k-points, spin-polarised, 6 steps): 48 s to 2.2 min each on 16 vCPUs, summing to 4.5 min.", "r²SCAN+rVV10 single point with band energies, 3 runs (28 atoms, 120 k-points, spin-polarised): from 46 s (bands at 15 k-points) to 63 s (bands at 25 k-points) on 16 vCPUs, summing to 2.6 min.", "Together these used 4.4 vCPU-hours."]}}